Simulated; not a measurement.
{"formula": "CuScO2", "space_group": "R-3m", "property": "point defect", "of": {"defect": "F on O's site"}, "method": {"name": "r²SCAN supercell at one k-point, searched from several starting structures in PBEsol, corrected for its size, and set against HSE06's band edges", "program": "VASP 6.6.1, with our DFT code for the band edges and the permittivity, and pydefect 0.10.1 for the correction", "known_error": "Twenty donors' levels were 0.15 eV from measured ones on average, but the seven deeper than 0.1 eV were 0.4 off and the worst 1.4; formation energies were 0.5 eV off for Schottky and Frenkel pairs, nearly all in halides, and a like calculation of neutral oxygen vacancies was 0.8 eV off."}, "notes": ["Charges from +1 to −1 were calculated, in a supercell of 60 atoms whose images lie 9.6 Å apart. There, at one mean-value k-point, away from Γ, VASP relaxed nine defect structures with PBEsol, and then, with r²SCAN, the best at each charge that the defect held. A relaxation stops, often at its first step in the second functional, once it is predicted to gain under 4 meV more in the first or 8 meV in the second, and that gain is counted. One that runs out of steps may have up to 50 meV left. The size correction (after Kumagai and Oba) uses a static permittivity of 8.0 to 14.8 by axis.", "F₂ and O₂ are taken as no richer than at 1000 K and 1 bar, and all else is at 0 K.", "The remaining notes are on the crystal's structure and ground state.", "r²SCAN binds monovalent Cu in oxides too weakly against divalent Cu and the metal, by about 0.1 eV for each Cu atom in our test against measurement. So it makes Cu₂O unstable against CuO and Cu, though the real one is stable.", "r²SCAN puts Cu's and Ag's filled d levels too high, so such a compound's gap is typically 0.8 to 1.5 eV too narrow, and can close."], "caution": "Some of these results are doubtful; see the notes after them.", "values": {"host_band_gap_eV": 3.6, "stable_charges": [1, 0, -1], "transition_levels": [{"charges": "+1/0", "above_valence_band_eV": 2.64, "below_conduction_band_eV": 0.96}, {"charges": "0/-1", "above_valence_band_eV": 2.66, "below_conduction_band_eV": 0.94}], "formation_energy_with_fermi_level_at_valence_band_top_eV": {"+1": 0.28, "0": 2.92, "-1": 5.58}, "formation_energy_with_fermi_level_in_mid_gap_eV": 2.08, "growth_for_these_energies": {"favours_the_defect": "most", "chemical_potentials_from_elements_at_0_K_eV": {"F": -3.36, "O": -1.54}, "in_equilibrium_with": ["the phases into which the crystal would decompose, in its place", "elemental Cu", "solid ScOF from the Materials Project"]}, "unpaired_electrons": {"+1": 0, "0": 1, "-1": 0}, "capture_of_a_carrier": {"charge_before": 0, "captures": "hole", "zero_phonon_line_eV": 2.64, "relaxation_energy_eV": 0.85, "mean_phonon_energy_meV": 41, "huang_rhys_factor": null, "classical_barrier_to_nonradiative_capture_eV": 0.95, "emission_peak_if_radiative_eV": 1.79, "emission_width_at_300_K_eV": 0.54}}, "structure": {"cell": {"a": 3.216, "c": 17.031}, "sites": [["Cu", "3a", 0, 0, 0], ["Sc", "3b", 0, 0, 0.5], ["O", "6c", 0, 0, 0.107]], "relaxed_in": "r²SCAN", "starting_structure": "a measured one from the Crystallography Open Database"}, "ground_state": {"method": "r²SCAN", "program": "our DFT code", "energy_above_hull_meV_per_atom": 12, "magnetic_order": "none"}, "notes_on_the_results": {"notes": ["Aligned by the mean electrostatic potential, HSE06's valence-band top lies 0.71 eV below r²SCAN's, and its conduction-band bottom 0.38 eV above r²SCAN's, whose gap is 2.51 eV with the supercell's settings. Unless it is said below, a deep level stays put while those edges move, so its depth changes by that edge's shift.", "At a charge of +1, it has 1 Cu at 1.88 Å and 3 Sc at 2.26 Å, where O had 1 Cu at 1.82 Å and 3 Sc at 2.12 Å. At a charge of 0, with one unpaired electron and 63% of the atoms' spin on three Cu and one Sc, it has 3 Sc at 2.16 to 2.23 Å and 1 Cu at 2.21 Å, where O had 1 Cu at 1.82 Å and 3 Sc at 2.12 Å, and one Cu atom has moved 0.8 Å off its site. At a charge of −1, it has 3 Sc at 2.12 to 2.22 Å, 1 Cu at 2.30 Å and 1 O at 2.57 Å, where O had 1 Cu at 1.82 Å, 3 Sc at 2.12 Å and 1 O at 2.75 Å, and lies 0.3 Å off the site, and one Cu atom has moved 0.7 Å off its site.", "These energies put the crystal 12 meV per atom above its competing phases of other formulas, which is within the functional's error, so it is taken as level with them, which narrows the chemical potentials' range or fixes them.", "At a charge of 0 the defect can capture a hole from the valence-band top, which frees 2.64 eV. The atoms then move, by 6.9 amu^½ Å in mass-weighted distance, and give 0.85 eV to phonons, so the emission peaks at 1.79 eV. Of that relaxation, 0.17 eV is the correction for the cell's size, mostly for the ions' polarisation beyond it. The motion and its forces are only those within the cell. By the forces that set off that motion, the phonons' mean energy is 41 meV, and so the Huang–Rhys factor is 21. That makes the band 0.44 eV wide at half its height in the cold, and 0.54 eV at 300 K. The two states' parabolas cross 0.95 eV up, which is the classical barrier to capture without light. Any error in HSE06's gap passes into these energies. Stiff modes rule the phonons' mean energy, and far softer ones the atoms' motion, so that Huang–Rhys factor can't be trusted. In our tests in GaN, this method's emission peaks were 0.15 to 0.9 eV too low.", "The charge 0 is stable by only 0.01 eV, which is within this method's error, so it may not be stable at all. Only the nearest neighbours are listed, so longer bonds may be left out. HSE06 often makes so wide a gap too narrow, by a few tenths of an eV or, in the widest, by over 2 eV, so levels may lie further from one edge or both than is given, and one just inside the true gap may be missed. The edges' error also passes into the formation energies of charged states, and of those with a shallow or localised carrier."]}, "run_times": {"this_property": ["Our DFT code, r²SCAN single point (4 atoms, 196 k-points): 3 s on 4 vCPUs (AMD EPYC).", "Our DFT code, HSE06 single point with band energies, 2 runs (4 atoms, 196 k-points): 7 s (bands at 1 k-point) and 23 s (bands at 3 k-points) on 16 vCPUs (AMD EPYC).", "Our DFT code, r²SCAN single point with band energies (4 atoms, 432 k-points, bands at 4 k-points): 3 s on 4 vCPUs (AMD EPYC).", "Our DFT code, r²SCAN DFPT Γ-point phonons, permittivity and Born charges with their ground state (4 atoms, 338 k-points, further k-points of its own for the field's response): 13 s on 4 vCPUs (AMD EPYC).", "pydefect, finite-size charge corrections, 10 runs: 2 to 3 s each on 4 vCPUs, summing to 24 s.", "Its runs, timed or not, include those on the perfect crystal, and any on an element, but not those behind its hull of competing phases."]}}